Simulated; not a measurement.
{"material": "amorphous Ti₀.₇Al₀.₃O₁.₁₃N₀.₄₈ on GaN", "family": "amorphous insulators on GaN and silicon carbide", "design": {"channel": "GaN", "host": "Ti", "guest": "Al", "share": 0.3, "nitrogen": 0.3}, "what": "one periodic stack of amorphous Ti₀.₇Al₀.₃O₁.₁₃N₀.₄₈ and GaN(0001), with two interfaces", "formula": "Al14Ga120Ti32H18N144O58", "method": "Quenched from the melt with the learned potential PET-MAD, and partly relaxed in r²SCAN with the channel's inner planes held. The barriers use this stack's line-up, HSE06 edges for the channel, and dielectric-dependent PBE0 edges for the vibrating glass. The channel is two mirrored halves, whose backs are capped with hydrogen and face each other across a gap.", "check_against_measurements": {"summary": "Barriers for holes were compared with 18 photoemission values from three groups, mostly of simple oxides on GaN. A change of insulator within one group's values was 0.63 eV off, against 1.03 eV for predicting no change, but among the metal oxides alone it was hardly better than predicting no change. Barriers for electrons failed the same check (1.6 eV off, no better than no change), and oxynitrides, the interface's own dipole and the other properties are unchecked.", "properties": {"barrier for holes": {"bar": "missed, with an error in a change of 0.63 eV, where 0.5 was allowed and predicting no change gives 1.03", "least_change_taken_as_resolved": "0.65 eV"}}, "failed": {"barrier for electrons": "an error in a change of 1.63 eV, against a bar of 0.50 and 1.60 for predicting no change"}}, "known_limit": "Against 12 measured cases on GaN and SiC, ten of this method's conduction edges were within about 0.8 eV, as often high as low. MgO's was about 3 eV too low, and that of an oxide of Al and Ti 1.5 eV too high. So a change in the barrier for electrons between insulators was no better than predicting none.", "caveats": ["By our own rule, a cell is partly crystallised if its cations' strongest Bragg peak is over half a perfect crystal's. Glassy ones have 0.15 to 0.4 of it, and some lie between.", "The hybrid's gaps of these glasses can miss those of real films by about 2 eV either way. Silica's is 9.9 eV against a measured 8.9 (Afanas'ev and Stesmans, 2000), and MgO's barriers on GaN are 2.3 eV for holes and 0.1 for electrons, against a measured 1.2 and 2.8 (Supardan and colleagues, 2019)."], "why_null": "On GaN, this method put the conduction edge about 3 eV too low for MgO, and 1.5 eV too high for an oxide of Al and Ti, so it gives no barrier for electrons for insulators like those.", "against_photoemission": "This very pair wasn't compared. In the check's TiO₂ on GaN, the insulator's conduction edge over the channel's valence edge is 0.53 eV above one group's measured value, and the barrier for holes is 0.34 eV above one group's measured value. Nitrogen moves the valence edge, and this design may miss by another amount.", "quench_ps": 13.8, "partly_crystallised": false, "strongest_bragg_peak_of_the_cations": 0.248, "barriers_ev": {"electrons": null, "holes": 0.08}, "r2scan_gap_at_one_k_point_ev": 1.603, "largest_force_left_ev_angstrom": 0.07, "structure_from_learned_potential": {"lattice_angstrom": [[9.567, 5.524, 0.0], [-9.567, 5.524, 0.0], [0.0, 0.0, 45.687]], "sites_fractional": [["Ga", 0.0013, 0.5057, 0.6137], ["Ga", 0.167, 0.8359, 0.612], ["Ga", 0.0031, 0.0093, 0.6156], ["Ga", 0.1673, 0.3404, 0.615], ["Ga", 0.3362, 0.6725, 0.6143], ["Ga", 0.3334, 0.1752, 0.6141], ["Ga", 0.5002, 0.5047, 0.614], ["Ga", 0.6667, 0.8404, 0.6126], ["Ga", 0.5017, 0.0057, 0.614], ["Ga", 0.6679, 0.3395, 0.6158], ["Ga", 0.8336, 0.6756, 0.6125], ["Ga", 0.8327, 0.1699, 0.6135], ["N", 0.168, 0.6691, 0.5994], ["N", 0.3343, 0.0065, 0.601], ["N", 0.1662, 0.1745, 0.6], ["N", 0.3316, 0.5038, 0.6003], ["N", 0.4998, 0.8385, 0.5994], ["N", 0.5021, 0.3388, 0.6004], ["N", 0.6663, 0.6725, 0.5991], ["N", 0.8359, 0.0052, 0.6001], ["N", 0.6677, 0.1726, 0.5999], ["N", 0.8355, 0.5076, 0.6009], ["N", 0.0023, 0.842, 0.5996], ["N", 0.9999, 0.3375, 0.6007], ["Ga", 0.167, 0.6666, 0.557], ["Ga", 0.334, 0.0014, 0.5575], ["Ga", 0.1662, 0.1675, 0.5575], ["Ga", 0.3329, 0.5001, 0.5575], ["Ga", 0.4999, 0.8339, 0.557], ["Ga", 0.5007, 0.3341, 0.5576], ["Ga", 0.6664, 0.6672, 0.5569], ["Ga", 0.8342, 0.0006, 0.5573], ["Ga", 0.6669, 0.1676, 0.5574], ["Ga", 0.8332, 0.5004, 0.5576], ["Ga", 0.0001, 0.8348, 0.5571], ["Ga", 0.0003, 0.3335, 0.5575], ["N", 0.0, 0.5, 0.5433], ["N", 0.1667, 0.8333, 0.5433], ["N", 0.0, 0.0, 0.5433], ["N", 0.1667, 0.3333, 0.5433], ["N", 0.3333, 0.6667, 0.5433], ["N", 0.3333, 0.1667, 0.5433], ["N", 0.5, 0.5, 0.5433], ["N", 0.6667, 0.8333, 0.5433], ["N", 0.5, 0.0, 0.5433], ["N", 0.6667, 0.3333, 0.5433], ["N", 0.8333, 0.6667, 0.5433], ["N", 0.8333, 0.1667, 0.5433], ["Ga", 0.0, 0.5, 0.5004], ["Ga", 0.1667, 0.8333, 0.5004], ["Ga", 0.0, 0.0, 0.5004], ["Ga", 0.1667, 0.3333, 0.5004], ["Ga", 0.3333, 0.6667, 0.5004], ["Ga", 0.3333, 0.1667, 0.5004], ["Ga", 0.5, 0.5, 0.5004], ["Ga", 0.6667, 0.8333, 0.5004], ["Ga", 0.5, 0.0, 0.5004], ["Ga", 0.6667, 0.3333, 0.5004], ["Ga", 0.8333, 0.6667, 0.5004], ["Ga", 0.8333, 0.1667, 0.5004], ["N", 0.1667, 0.6667, 0.4864], ["N", 0.3333, 1.0, 0.4864], ["N", 0.1667, 0.1667, 0.4864], ["N", 0.3333, 0.5, 0.4864], ["N", 0.5, 0.8333, 0.4864], ["N", 0.5, 0.3333, 0.4864], ["N", 0.6667, 0.6667, 0.4864], ["N", 0.8333, 1.0, 0.4864], ["N", 0.6667, 0.1667, 0.4864], ["N", 0.8333, 0.5, 0.4864], ["N", 0.0, 0.8333, 0.4864], ["N", 1.0, 0.3333, 0.4864], ["Ga", 0.1667, 0.6667, 0.4436], ["Ga", 0.3333, 1.0, 0.4436], ["Ga", 0.1667, 0.1667, 0.4436], ["Ga", 0.3333, 0.5, 0.4436], ["Ga", 0.5, 0.8333, 0.4436], ["Ga", 0.5, 0.3333, 0.4436], ["Ga", 0.6667, 0.6667, 0.4436], ["Ga", 0.8333, 1.0, 0.4436], ["Ga", 0.6667, 0.1667, 0.4436], ["Ga", 0.8333, 0.5, 0.4436], ["Ga", 0.0, 0.8333, 0.4436], ["Ga", 1.0, 0.3333, 0.4436], ["N", 0.0, 0.5, 0.4296], ["N", 0.1667, 0.8333, 0.4296], ["N", 0.0, 0.0, 0.4296], ["N", 0.1667, 0.3333, 0.4296], ["N", 0.3333, 0.6667, 0.4296], ["N", 0.3333, 0.1667, 0.4296], ["N", 0.5, 0.5, 0.4296], ["N", 0.6667, 0.8333, 0.4296], ["N", 0.5, 0.0, 0.4296], ["N", 0.6667, 0.3333, 0.4296], ["N", 0.8333, 0.6667, 0.4296], ["N", 0.8333, 0.1667, 0.4296], ["Ga", 0.0, 0.5, 0.3867], ["Ga", 0.1667, 0.8333, 0.3867], ["Ga", 0.0, 0.0, 0.3867], ["Ga", 0.1667, 0.3333, 0.3867], ["Ga", 0.3333, 0.6667, 0.3867], ["Ga", 0.3333, 0.1667, 0.3867], ["Ga", 0.5, 0.5, 0.3867], ["Ga", 0.6667, 0.8333, 0.3867], ["Ga", 0.5, 0.0, 0.3867], ["Ga", 0.6667, 0.3333, 0.3867], ["Ga", 0.8333, 0.6667, 0.3867], ["Ga", 0.8333, 0.1667, 0.3867], ["N", 0.1667, 0.6667, 0.3727], ["N", 0.3333, 1.0, 0.3727], ["N", 0.1667, 0.1667, 0.3727], ["N", 0.3333, 0.5, 0.3727], ["N", 0.5, 0.8333, 0.3727], ["N", 0.5, 0.3333, 0.3727], ["N", 0.6667, 0.6667, 0.3727], ["N", 0.8333, 1.0, 0.3727], ["N", 0.6667, 0.1667, 0.3727], ["N", 0.8333, 0.5, 0.3727], ["N", 0.0, 0.8333, 0.3727], ["N", 1.0, 0.3333, 0.3727], ["H", 0.3333, 1.0, 0.3504], ["H", 0.1667, 0.1667, 0.3504], ["H", 0.3333, 0.5, 0.3504], ["H", 0.5, 0.8333, 0.3504], ["H", 0.6667, 0.6667, 0.3504], ["H", 0.6667, 0.1667, 0.3504], ["H", 0.8333, 0.5, 0.3504], ["H", 0.0, 0.8333, 0.3504], ["H", 1.0, 0.3333, 0.3504], ["Ga", 0.9947, 0.4973, 0.0023], ["Ga", 0.1657, 0.8369, 0.9953], ["Ga", 0.9977, 0.9972, 0.0011], ["Ga", 0.1663, 0.3274, 0.0034], ["Ga", 0.3292, 0.6616, 0.9987], ["Ga", 0.3304, 0.1658, 0.0018], ["Ga", 0.4987, 0.5058, 0.9968], ["Ga", 0.6719, 0.833, 0.9977], ["Ga", 0.4983, 0.0033, 0.9994], ["Ga", 0.6658, 0.3301, 0.0003], ["Ga", 0.8355, 0.6662, 0.0027], ["Ga", 0.8308, 0.1631, 0.0022], ["N", 0.1655, 0.6699, 0.0124], ["N", 0.33, 0.9968, 0.0139], ["N", 0.1636, 0.1622, 0.0161], ["N", 0.334, 0.499, 0.0143], ["N", 0.4999, 0.832, 0.0104], ["N", 0.5002, 0.338, 0.012], ["N", 0.6657, 0.665, 0.0136], ["N", 0.8316, 0.996, 0.0153], ["N", 0.6636, 0.1645, 0.0154], ["N", 0.8298, 0.4972, 0.0152], ["N", 0.0026, 0.8329, 0.014], ["N", 0.999, 0.3312, 0.0151], ["Ga", 0.1673, 0.6686, 0.0559], ["Ga", 0.3324, 0.9986, 0.0564], ["Ga", 0.1661, 0.1657, 0.058], ["Ga", 0.3346, 0.5005, 0.0568], ["Ga", 0.5007, 0.8335, 0.0554], ["Ga", 0.5005, 0.335, 0.056], ["Ga", 0.6659, 0.6664, 0.0564], ["Ga", 0.8329, 0.9988, 0.0572], ["Ga", 0.6659, 0.1662, 0.0573], ["Ga", 0.8326, 0.4993, 0.0576], ["Ga", 0.0018, 0.8338, 0.0567], ["Ga", 0.9996, 0.3328, 0.0576], ["N", 0.0, 0.5, 0.0709], ["N", 0.1667, 0.8333, 0.0709], ["N", 0.0, 0.0, 0.0709], ["N", 0.1667, 0.3333, 0.0709], ["N", 0.3333, 0.6667, 0.0709], ["N", 0.3333, 0.1667, 0.0709], ["N", 0.5, 0.5, 0.0709], ["N", 0.6667, 0.8333, 0.0709], ["N", 0.5, 0.0, 0.0709], ["N", 0.6667, 0.3333, 0.0709], ["N", 0.8333, 0.6667, 0.0709], ["N", 0.8333, 0.1667, 0.0709], ["Ga", 0.0, 0.5, 0.1137], ["Ga", 0.1667, 0.8333, 0.1137], ["Ga", 0.0, 0.0, 0.1137], ["Ga", 0.1667, 0.3333, 0.1137], ["Ga", 0.3333, 0.6667, 0.1137], ["Ga", 0.3333, 0.1667, 0.1137], ["Ga", 0.5, 0.5, 0.1137], ["Ga", 0.6667, 0.8333, 0.1137], ["Ga", 0.5, 0.0, 0.1137], ["Ga", 0.6667, 0.3333, 0.1137], ["Ga", 0.8333, 0.6667, 0.1137], ["Ga", 0.8333, 0.1667, 0.1137], ["N", 0.1667, 0.6667, 0.1277], ["N", 0.3333, 1.0, 0.1277], ["N", 0.1667, 0.1667, 0.1277], ["N", 0.3333, 0.5, 0.1277], ["N", 0.5, 0.8333, 0.1277], ["N", 0.5, 0.3333, 0.1277], ["N", 0.6667, 0.6667, 0.1277], ["N", 0.8333, 1.0, 0.1277], ["N", 0.6667, 0.1667, 0.1277], ["N", 0.8333, 0.5, 0.1277], ["N", 0.0, 0.8333, 0.1277], ["N", 1.0, 0.3333, 0.1277], ["Ga", 0.1667, 0.6667, 0.1705], ["Ga", 0.3333, 1.0, 0.1705], ["Ga", 0.1667, 0.1667, 0.1705], ["Ga", 0.3333, 0.5, 0.1705], ["Ga", 0.5, 0.8333, 0.1705], ["Ga", 0.5, 0.3333, 0.1705], ["Ga", 0.6667, 0.6667, 0.1705], ["Ga", 0.8333, 1.0, 0.1705], ["Ga", 0.6667, 0.1667, 0.1705], ["Ga", 0.8333, 0.5, 0.1705], ["Ga", 0.0, 0.8333, 0.1705], ["Ga", 1.0, 0.3333, 0.1705], ["N", 0.0, 0.5, 0.1846], ["N", 0.1667, 0.8333, 0.1846], ["N", 0.0, 0.0, 0.1846], ["N", 0.1667, 0.3333, 0.1846], ["N", 0.3333, 0.6667, 0.1846], ["N", 0.3333, 0.1667, 0.1846], ["N", 0.5, 0.5, 0.1846], ["N", 0.6667, 0.8333, 0.1846], ["N", 0.5, 0.0, 0.1846], ["N", 0.6667, 0.3333, 0.1846], ["N", 0.8333, 0.6667, 0.1846], ["N", 0.8333, 0.1667, 0.1846], ["Ga", 0.0, 0.5, 0.2274], ["Ga", 0.1667, 0.8333, 0.2274], ["Ga", 0.0, 0.0, 0.2274], ["Ga", 0.1667, 0.3333, 0.2274], ["Ga", 0.3333, 0.6667, 0.2274], ["Ga", 0.3333, 0.1667, 0.2274], ["Ga", 0.5, 0.5, 0.2274], ["Ga", 0.6667, 0.8333, 0.2274], ["Ga", 0.5, 0.0, 0.2274], ["Ga", 0.6667, 0.3333, 0.2274], ["Ga", 0.8333, 0.6667, 0.2274], ["Ga", 0.8333, 0.1667, 0.2274], ["N", 0.1667, 0.6667, 0.2414], ["N", 0.3333, 1.0, 0.2414], ["N", 0.1667, 0.1667, 0.2414], ["N", 0.3333, 0.5, 0.2414], ["N", 0.5, 0.8333, 0.2414], ["N", 0.5, 0.3333, 0.2414], ["N", 0.6667, 0.6667, 0.2414], ["N", 0.8333, 1.0, 0.2414], ["N", 0.6667, 0.1667, 0.2414], ["N", 0.8333, 0.5, 0.2414], ["N", 0.0, 0.8333, 0.2414], ["N", 1.0, 0.3333, 0.2414], ["H", 0.3333, 1.0, 0.2637], ["H", 0.1667, 0.1667, 0.2637], ["H", 0.3333, 0.5, 0.2637], ["H", 0.5, 0.8333, 0.2637], ["H", 0.6667, 0.6667, 0.2637], ["H", 0.6667, 0.1667, 0.2637], ["H", 0.8333, 0.5, 0.2637], ["H", 0.0, 0.8333, 0.2637], ["H", 1.0, 0.3333, 0.2637], ["Ti", 0.1823, 0.9177, 0.729], ["O", 0.9246, 0.7152, 0.7975], ["Ti", 0.0954, 0.9309, 0.8416], ["N", 0.0117, 0.2984, 0.8099], ["O", 0.6681, 0.2189, 0.8493], ["N", 0.3877, 0.824, 0.768], ["Ti", 0.5078, 0.1818, 0.7786], ["Ti", 0.9986, 0.6395, 0.8222], ["N", 0.108, 0.7186, 0.7453], ["O", 0.6935, 0.3179, 0.9608], ["O", 0.1635, 0.4528, 0.9134], ["N", 0.5069, 0.9262, 0.856], ["O", 0.4285, 0.0109, 0.9041], ["O", 0.5164, 0.5649, 0.9561], ["O", 0.9568, 0.32, 0.7492], ["Al", 0.5064, 0.9038, 0.8971], ["N", 0.4324, 0.3002, 0.7583], ["O", 0.2871, 0.0396, 0.8555], ["Ti", 0.7165, 0.4239, 0.6919], ["O", 0.0276, 0.0045, 0.8121], ["O", 0.4849, 0.0432, 0.9595], ["Ti", 0.5027, 0.9709, 0.7352], ["N", 0.9921, 0.1513, 0.9185], ["N", 0.3436, 0.6973, 0.656], ["O", 0.4175, 0.4575, 0.9013], ["N", 0.95, 0.223, 0.8624], ["N", 0.8972, 0.0377, 0.7607], ["Al", 0.0021, 0.844, 0.6673], ["Ti", 0.2629, 0.1759, 0.8743], ["Ti", 0.6797, 0.1562, 0.9393], ["O", 0.8277, 0.7338, 0.7521], ["Al", 0.0789, 0.4162, 0.7784], ["O", 0.7889, 0.8514, 0.7002], ["N", 0.68, 0.5741, 0.7017], ["Ti", 0.8336, 0.4608, 0.9326], ["Ti", 0.0236, 0.3822, 0.6819], ["O", 0.4548, 0.7416, 0.8164], ["N", 0.0162, 0.0157, 0.6579], ["Ti", 0.2064, 0.7049, 0.6765], ["O", 0.748, 0.0658, 0.8183], ["N", 0.8198, 0.3071, 0.9132], ["O", 0.5148, 0.6995, 0.698], ["O", 0.5842, 0.2592, 0.7087], ["Al", 0.0136, 0.1967, 0.741], ["Ti", 0.504, 0.7372, 0.7767], ["O", 0.5243, 0.0087, 0.6544], ["N", 0.0755, 0.0522, 0.8652], ["O", 0.2398, 0.1244, 0.9137], ["O", 0.6649, 0.8502, 0.6541], ["O", 0.6172, 0.8801, 0.7492], ["O", 0.8077, 0.4655, 0.7407], ["N", 0.5075, 0.5421, 0.654], ["O", 0.4476, 0.7294, 0.9082], ["O", 0.0267, 0.5062, 0.6553], ["Al", 0.6731, 0.6947, 0.6704], ["O", 0.0949, 0.9532, 0.7589], ["O", 0.2435, 0.2974, 0.8478], ["O", 0.298, 0.1596, 0.9624], ["O", 0.135, 0.8054, 0.6521], ["Ti", 0.3483, 0.4104, 0.7491], ["N", 0.7921, 0.1185, 0.9623], ["O", 0.7208, 0.8219, 0.8597], ["Al", 0.1266, 0.4556, 0.9506], ["O", 0.6734, 0.0008, 0.9148], ["Ti", 0.3795, 0.5265, 0.6799], ["Ti", 0.0673, 0.188, 0.8357], ["Ti", 0.74, 0.025, 0.7766], ["O", 0.8397, 0.7766, 0.9129], ["O", 0.8341, 0.714, 0.6529], ["Ti", 0.3595, 0.8542, 0.8118], ["O", 0.9849, 0.4708, 0.962], ["Ti", 0.4067, 0.2226, 0.7218], ["O", 0.9983, 0.0083, 0.9607], ["O", 0.846, 0.6619, 0.9619], ["N", 0.1641, 0.8645, 0.9523], ["N", 0.3418, 0.8247, 0.707], ["O", 0.1658, 0.2908, 0.7609], ["N", 0.3893, 0.0544, 0.7431], ["N", 0.1803, 0.7813, 0.8257], ["O", 0.0003, 0.5331, 0.788], ["O", 0.7168, 0.8237, 0.9581], ["O", 0.6749, 0.4972, 0.9223], ["Ti", 0.9357, 0.9023, 0.777], ["O", 0.8712, 0.4563, 0.84], ["Al", 0.1416, 0.1595, 0.9431], ["Ti", 0.8293, 0.0058, 0.9373], ["O", 0.954, 0.7569, 0.8546], ["Al", 0.5611, 0.4407, 0.8921], ["Al", 0.7935, 0.2988, 0.7383], ["O", 0.216, 0.0907, 0.7079], ["Ti", 0.2508, 0.6871, 0.7404], ["N", 0.6567, 0.0203, 0.6995], ["Al", 0.7011, 0.66, 0.9421], ["Ti", 0.6734, 0.3884, 0.8418], ["Ti", 0.929, 0.6229, 0.761], ["Al", 0.5097, 0.8524, 0.6765], ["O", 0.691, 0.8413, 0.7959], ["O", 0.6131, 0.3487, 0.8056], ["N", 0.3413, 0.3748, 0.7089], ["N", 0.6586, 0.1461, 0.7606], ["Ti", 0.8635, 0.2661, 0.834], ["O", 0.8297, 0.1673, 0.6547], ["O", 0.2874, 0.6027, 0.9598], ["Ti", 0.6378, 0.8806, 0.8352], ["N", 0.4409, 0.0531, 0.8107], ["O", 0.4994, 0.2859, 0.8703], ["Ti", 0.6782, 0.6963, 0.7273], ["Ti", 0.8142, 0.0157, 0.6844], ["Al", 0.9837, 0.7636, 0.9349], ["Ti", 0.4811, 0.0821, 0.8539], ["O", 0.1589, 0.3172, 0.9625], ["O", 0.9945, 0.1835, 0.702], ["Ti", 0.3217, 0.0247, 0.938], ["O", 0.3097, 0.1981, 0.6535], ["N", 0.6814, 0.334, 0.6565], ["Ti", 0.3785, 0.5656, 0.9248], ["O", 0.5165, 0.5999, 0.7555], ["O", 0.9669, 0.6191, 0.9155], ["O", 0.8405, 0.3268, 0.6989], ["O", 0.2526, 0.5453, 0.7647], ["O", 0.6833, 0.5494, 0.8646], ["Al", 0.8037, 0.7305, 0.8741], ["Ti", 0.1709, 0.1752, 0.6765], ["Ti", 0.9831, 0.2924, 0.9006], ["O", 0.1638, 0.3501, 0.6585], ["O", 0.0493, 0.8199, 0.7019], ["O", 0.1585, 0.5347, 0.7029], ["Al", 0.6741, 0.1659, 0.6718]]}, "structure_after_r2scan": {"lattice_angstrom": [[9.567, 5.524, 0.0], [-9.567, 5.524, 0.0], [0.0, 0.0, 45.687]], "sites_fractional": [["Ga", 0.0016, 0.502, 0.614], ["Ga", 0.1672, 0.8323, 0.6126], ["Ga", 0.004, 0.0052, 0.6161], ["Ga", 0.1677, 0.3365, 0.615], ["Ga", 0.3364, 0.6693, 0.6139], ["Ga", 0.3344, 0.1718, 0.614], ["Ga", 0.5008, 0.5011, 0.6135], ["Ga", 0.6674, 0.8369, 0.6125], ["Ga", 0.5029, 0.0028, 0.6145], ["Ga", 0.67, 0.3368, 0.6159], ["Ga", 0.8342, 0.672, 0.6124], ["Ga", 0.8329, 0.1665, 0.6143], ["N", 0.1681, 0.6662, 0.5995], ["N", 0.3347, 0.0028, 0.6012], ["N", 0.167, 0.1713, 0.6001], ["N", 0.3319, 0.5005, 0.6001], ["N", 0.5007, 0.8361, 0.5994], ["N", 0.5034, 0.3352, 0.6002], ["N", 0.6673, 0.6699, 0.599], ["N", 0.8367, 0.0025, 0.6004], ["N", 0.6686, 0.1694, 0.6], ["N", 0.8368, 0.5048, 0.6007], ["N", 0.0032, 0.8386, 0.5997], ["N", 0.0003, 0.3342, 0.6009], ["Ga", 0.1669, 0.6663, 0.5571], ["Ga", 0.334, 0.0008, 0.5577], ["Ga", 0.1662, 0.1672, 0.5576], ["Ga", 0.3327, 0.4997, 0.5574], ["Ga", 0.5, 0.8338, 0.5571], ["Ga", 0.5009, 0.3336, 0.5576], ["Ga", 0.6665, 0.667, 0.5568], ["Ga", 0.8345, 0.0006, 0.5576], ["Ga", 0.667, 0.1672, 0.5576], ["Ga", 0.8336, 0.5003, 0.5576], ["Ga", 0.0004, 0.8347, 0.5572], ["Ga", 0.0003, 0.3332, 0.5577], ["N", 0.0, 0.5, 0.5433], ["N", 0.1667, 0.8333, 0.5433], ["N", 0.0, 0.0, 0.5433], ["N", 0.1667, 0.3333, 0.5433], ["N", 0.3333, 0.6667, 0.5433], ["N", 0.3333, 0.1667, 0.5433], ["N", 0.5, 0.5, 0.5433], ["N", 0.6667, 0.8333, 0.5433], ["N", 0.5, 0.0, 0.5433], ["N", 0.6667, 0.3333, 0.5433], ["N", 0.8333, 0.6667, 0.5433], ["N", 0.8333, 0.1667, 0.5433], ["Ga", 0.0, 0.5, 0.5004], ["Ga", 0.1667, 0.8333, 0.5004], ["Ga", 0.0, 0.0, 0.5004], ["Ga", 0.1667, 0.3333, 0.5004], ["Ga", 0.3333, 0.6667, 0.5004], ["Ga", 0.3333, 0.1667, 0.5004], ["Ga", 0.5, 0.5, 0.5004], ["Ga", 0.6667, 0.8333, 0.5004], ["Ga", 0.5, 0.0, 0.5004], ["Ga", 0.6667, 0.3333, 0.5004], ["Ga", 0.8333, 0.6667, 0.5004], ["Ga", 0.8333, 0.1667, 0.5004], ["N", 0.1667, 0.6667, 0.4864], ["N", 0.3333, 1.0, 0.4864], ["N", 0.1667, 0.1667, 0.4864], ["N", 0.3333, 0.5, 0.4864], ["N", 0.5, 0.8333, 0.4864], ["N", 0.5, 0.3333, 0.4864], ["N", 0.6667, 0.6667, 0.4864], ["N", 0.8333, 1.0, 0.4864], ["N", 0.6667, 0.1667, 0.4864], ["N", 0.8333, 0.5, 0.4864], ["N", 0.0, 0.8333, 0.4864], ["N", 1.0, 0.3333, 0.4864], ["Ga", 0.1667, 0.6667, 0.4436], ["Ga", 0.3333, 1.0, 0.4436], ["Ga", 0.1667, 0.1667, 0.4436], ["Ga", 0.3333, 0.5, 0.4436], ["Ga", 0.5, 0.8333, 0.4436], ["Ga", 0.5, 0.3333, 0.4436], ["Ga", 0.6667, 0.6667, 0.4436], ["Ga", 0.8333, 1.0, 0.4436], ["Ga", 0.6667, 0.1667, 0.4436], ["Ga", 0.8333, 0.5, 0.4436], ["Ga", 0.0, 0.8333, 0.4436], ["Ga", 1.0, 0.3333, 0.4436], ["N", 0.0, 0.5, 0.4296], ["N", 0.1667, 0.8333, 0.4296], ["N", 0.0, 0.0, 0.4296], ["N", 0.1667, 0.3333, 0.4296], ["N", 0.3333, 0.6667, 0.4296], ["N", 0.3333, 0.1667, 0.4296], ["N", 0.5, 0.5, 0.4296], ["N", 0.6667, 0.8333, 0.4296], ["N", 0.5, 0.0, 0.4296], ["N", 0.6667, 0.3333, 0.4296], ["N", 0.8333, 0.6667, 0.4296], ["N", 0.8333, 0.1667, 0.4296], ["Ga", 0.0, 0.5, 0.3867], ["Ga", 0.1667, 0.8333, 0.3867], ["Ga", 0.0, 0.0, 0.3867], ["Ga", 0.1667, 0.3333, 0.3867], ["Ga", 0.3333, 0.6667, 0.3867], ["Ga", 0.3333, 0.1667, 0.3867], ["Ga", 0.5, 0.5, 0.3867], ["Ga", 0.6667, 0.8333, 0.3867], ["Ga", 0.5, 0.0, 0.3867], ["Ga", 0.6667, 0.3333, 0.3867], ["Ga", 0.8333, 0.6667, 0.3867], ["Ga", 0.8333, 0.1667, 0.3867], ["N", 0.1667, 0.6667, 0.3727], ["N", 0.3333, 1.0, 0.3727], ["N", 0.1667, 0.1667, 0.3727], ["N", 0.3333, 0.5, 0.3727], ["N", 0.5, 0.8333, 0.3727], ["N", 0.5, 0.3333, 0.3727], ["N", 0.6667, 0.6667, 0.3727], ["N", 0.8333, 1.0, 0.3727], ["N", 0.6667, 0.1667, 0.3727], ["N", 0.8333, 0.5, 0.3727], ["N", 0.0, 0.8333, 0.3727], ["N", 1.0, 0.3333, 0.3727], ["H", 0.3333, 1.0, 0.3504], ["H", 0.1667, 0.1667, 0.3504], ["H", 0.3333, 0.5, 0.3504], ["H", 0.5, 0.8333, 0.3504], ["H", 0.6667, 0.6667, 0.3504], ["H", 0.6667, 0.1667, 0.3504], ["H", 0.8333, 0.5, 0.3504], ["H", 0.0, 0.8333, 0.3504], ["H", 1.0, 0.3333, 0.3504], ["Ga", 0.9945, 0.496, 0.002], ["Ga", 0.1645, 0.8357, 0.9954], ["Ga", 0.9973, 0.9968, 0.0012], ["Ga", 0.1665, 0.3264, 0.003], ["Ga", 0.328, 0.6598, 0.9986], ["Ga", 0.3302, 0.1648, 0.0013], ["Ga", 0.4989, 0.5045, 0.9972], ["Ga", 0.6717, 0.8314, 0.9976], ["Ga", 0.4973, 0.0021, 0.9994], ["Ga", 0.6657, 0.3288, 0.0001], ["Ga", 0.8352, 0.665, 0.0026], ["Ga", 0.8303, 0.1618, 0.0022], ["N", 0.1649, 0.6683, 0.0124], ["N", 0.3293, 0.996, 0.0139], ["N", 0.1638, 0.1615, 0.016], ["N", 0.3338, 0.4979, 0.0142], ["N", 0.4995, 0.8307, 0.0103], ["N", 0.5001, 0.3365, 0.012], ["N", 0.6658, 0.6641, 0.0138], ["N", 0.8309, 0.9946, 0.0153], ["N", 0.663, 0.1635, 0.0154], ["N", 0.8298, 0.4958, 0.0151], ["N", 0.0018, 0.8322, 0.0141], ["N", 0.9991, 0.3301, 0.015], ["Ga", 0.1671, 0.6685, 0.0558], ["Ga", 0.3321, 0.9985, 0.0564], ["Ga", 0.1661, 0.1656, 0.0578], ["Ga", 0.3344, 0.5003, 0.0568], ["Ga", 0.5005, 0.8333, 0.0553], ["Ga", 0.5004, 0.3348, 0.0559], ["Ga", 0.6659, 0.6664, 0.0564], ["Ga", 0.8329, 0.9987, 0.0572], ["Ga", 0.6658, 0.1662, 0.0573], ["Ga", 0.8326, 0.4991, 0.0574], ["Ga", 0.0017, 0.8338, 0.0566], ["Ga", 0.9997, 0.3327, 0.0574], ["N", 0.0, 0.5, 0.0709], ["N", 0.1667, 0.8333, 0.0709], ["N", 0.0, 0.0, 0.0709], ["N", 0.1667, 0.3333, 0.0709], ["N", 0.3333, 0.6667, 0.0709], ["N", 0.3333, 0.1667, 0.0709], ["N", 0.5, 0.5, 0.0709], ["N", 0.6667, 0.8333, 0.0709], ["N", 0.5, 0.0, 0.0709], ["N", 0.6667, 0.3333, 0.0709], ["N", 0.8333, 0.6667, 0.0709], ["N", 0.8333, 0.1667, 0.0709], ["Ga", 0.0, 0.5, 0.1137], ["Ga", 0.1667, 0.8333, 0.1137], ["Ga", 0.0, 0.0, 0.1137], ["Ga", 0.1667, 0.3333, 0.1137], ["Ga", 0.3333, 0.6667, 0.1137], ["Ga", 0.3333, 0.1667, 0.1137], ["Ga", 0.5, 0.5, 0.1137], ["Ga", 0.6667, 0.8333, 0.1137], ["Ga", 0.5, 0.0, 0.1137], ["Ga", 0.6667, 0.3333, 0.1137], ["Ga", 0.8333, 0.6667, 0.1137], ["Ga", 0.8333, 0.1667, 0.1137], ["N", 0.1667, 0.6667, 0.1277], ["N", 0.3333, 1.0, 0.1277], ["N", 0.1667, 0.1667, 0.1277], ["N", 0.3333, 0.5, 0.1277], ["N", 0.5, 0.8333, 0.1277], ["N", 0.5, 0.3333, 0.1277], ["N", 0.6667, 0.6667, 0.1277], ["N", 0.8333, 1.0, 0.1277], ["N", 0.6667, 0.1667, 0.1277], ["N", 0.8333, 0.5, 0.1277], ["N", 0.0, 0.8333, 0.1277], ["N", 1.0, 0.3333, 0.1277], ["Ga", 0.1667, 0.6667, 0.1705], ["Ga", 0.3333, 1.0, 0.1705], ["Ga", 0.1667, 0.1667, 0.1705], ["Ga", 0.3333, 0.5, 0.1705], ["Ga", 0.5, 0.8333, 0.1705], ["Ga", 0.5, 0.3333, 0.1705], ["Ga", 0.6667, 0.6667, 0.1705], ["Ga", 0.8333, 1.0, 0.1705], ["Ga", 0.6667, 0.1667, 0.1705], ["Ga", 0.8333, 0.5, 0.1705], ["Ga", 0.0, 0.8333, 0.1705], ["Ga", 1.0, 0.3333, 0.1705], ["N", 0.0, 0.5, 0.1846], ["N", 0.1667, 0.8333, 0.1846], ["N", 0.0, 0.0, 0.1846], ["N", 0.1667, 0.3333, 0.1846], ["N", 0.3333, 0.6667, 0.1846], ["N", 0.3333, 0.1667, 0.1846], ["N", 0.5, 0.5, 0.1846], ["N", 0.6667, 0.8333, 0.1846], ["N", 0.5, 0.0, 0.1846], ["N", 0.6667, 0.3333, 0.1846], ["N", 0.8333, 0.6667, 0.1846], ["N", 0.8333, 0.1667, 0.1846], ["Ga", 0.0, 0.5, 0.2274], ["Ga", 0.1667, 0.8333, 0.2274], ["Ga", 0.0, 0.0, 0.2274], ["Ga", 0.1667, 0.3333, 0.2274], ["Ga", 0.3333, 0.6667, 0.2274], ["Ga", 0.3333, 0.1667, 0.2274], ["Ga", 0.5, 0.5, 0.2274], ["Ga", 0.6667, 0.8333, 0.2274], ["Ga", 0.5, 0.0, 0.2274], ["Ga", 0.6667, 0.3333, 0.2274], ["Ga", 0.8333, 0.6667, 0.2274], ["Ga", 0.8333, 0.1667, 0.2274], ["N", 0.1667, 0.6667, 0.2414], ["N", 0.3333, 1.0, 0.2414], ["N", 0.1667, 0.1667, 0.2414], ["N", 0.3333, 0.5, 0.2414], ["N", 0.5, 0.8333, 0.2414], ["N", 0.5, 0.3333, 0.2414], ["N", 0.6667, 0.6667, 0.2414], ["N", 0.8333, 1.0, 0.2414], ["N", 0.6667, 0.1667, 0.2414], ["N", 0.8333, 0.5, 0.2414], ["N", 0.0, 0.8333, 0.2414], ["N", 1.0, 0.3333, 0.2414], ["H", 0.3333, 1.0, 0.2637], ["H", 0.1667, 0.1667, 0.2637], ["H", 0.3333, 0.5, 0.2637], ["H", 0.5, 0.8333, 0.2637], ["H", 0.6667, 0.6667, 0.2637], ["H", 0.6667, 0.1667, 0.2637], ["H", 0.8333, 0.5, 0.2637], ["H", 0.0, 0.8333, 0.2637], ["H", 1.0, 0.3333, 0.2637], ["Ti", 0.1749, 0.8964, 0.7294], ["O", 0.9189, 0.7059, 0.7974], ["Ti", 0.0886, 0.9216, 0.8415], ["N", 0.001, 0.2794, 0.8092], ["O", 0.6606, 0.2025, 0.8502], ["N", 0.383, 0.7997, 0.7668], ["Ti", 0.5089, 0.1644, 0.7779], ["Ti", 0.9878, 0.629, 0.8235], ["N", 0.1013, 0.6989, 0.746], ["O", 0.6914, 0.3138, 0.9606], ["O", 0.158, 0.4458, 0.9131], ["N", 0.5046, 0.9116, 0.8573], ["O", 0.4172, 0.9948, 0.9044], ["O", 0.5166, 0.5607, 0.9565], ["O", 0.9579, 0.3063, 0.7497], ["Al", 0.5033, 0.8951, 0.8982], ["N", 0.4479, 0.2887, 0.7555], ["O", 0.2825, 0.0295, 0.8533], ["Ti", 0.7155, 0.4115, 0.6921], ["O", 0.0251, 0.9955, 0.8117], ["O", 0.4826, 0.0402, 0.9596], ["Ti", 0.4903, 0.942, 0.7346], ["N", 0.9901, 0.1445, 0.9182], ["N", 0.3444, 0.6884, 0.6556], ["O", 0.4127, 0.4488, 0.902], ["N", 0.9476, 0.2144, 0.8622], ["N", 0.8947, 0.0256, 0.7605], ["Al", 0.0006, 0.8343, 0.6679], ["Ti", 0.2613, 0.1638, 0.8735], ["Ti", 0.677, 0.1503, 0.9395], ["O", 0.8191, 0.7193, 0.752], ["Al", 0.0571, 0.4092, 0.7803], ["O", 0.786, 0.8364, 0.6994], ["N", 0.6781, 0.5601, 0.701], ["Ti", 0.8304, 0.4538, 0.9324], ["Ti", 0.0211, 0.3676, 0.6815], ["O", 0.4547, 0.7316, 0.8159], ["N", 0.0174, 0.0071, 0.6581], ["Ti", 0.2046, 0.6901, 0.6759], ["O", 0.7424, 0.0517, 0.819], ["N", 0.8174, 0.3001, 0.9132], ["O", 0.5138, 0.685, 0.6975], ["O", 0.5793, 0.2276, 0.7045], ["Al", 0.017, 0.1856, 0.7413], ["Ti", 0.5114, 0.7269, 0.7769], ["O", 0.5262, 0.0024, 0.6546], ["N", 0.0697, 0.0401, 0.8657], ["O", 0.2373, 0.116, 0.9133], ["O", 0.6628, 0.8395, 0.6538], ["O", 0.6184, 0.8717, 0.7498], ["O", 0.8011, 0.4492, 0.74], ["N", 0.5085, 0.5312, 0.6535], ["O", 0.4537, 0.7237, 0.9097], ["O", 0.0289, 0.4986, 0.6553], ["Al", 0.6731, 0.6855, 0.67], ["O", 0.0895, 0.9347, 0.7587], ["O", 0.2409, 0.284, 0.8468], ["O", 0.2963, 0.1553, 0.9621], ["O", 0.1348, 0.7959, 0.6527], ["Ti", 0.3503, 0.3871, 0.7476], ["N", 0.7898, 0.1143, 0.9627], ["O", 0.7188, 0.8106, 0.8601], ["Al", 0.1243, 0.4515, 0.9502], ["O", 0.6704, 0.9972, 0.9155], ["Ti", 0.3789, 0.5117, 0.6792], ["Ti", 0.0639, 0.1771, 0.8354], ["Ti", 0.7402, 0.0177, 0.7771], ["O", 0.8386, 0.7681, 0.9127], ["O", 0.8341, 0.707, 0.6526], ["Ti", 0.3517, 0.8324, 0.8095], ["O", 0.983, 0.4663, 0.9619], ["Ti", 0.4078, 0.1953, 0.7204], ["O", 0.9962, 0.0092, 0.961], ["O", 0.8448, 0.6569, 0.962], ["N", 0.1601, 0.8591, 0.9524], ["N", 0.3386, 0.8081, 0.7071], ["O", 0.1764, 0.2583, 0.7584], ["N", 0.3861, 0.0347, 0.7434], ["N", 0.1724, 0.7608, 0.8241], ["O", 0.9767, 0.514, 0.7885], ["O", 0.7176, 0.8196, 0.9583], ["O", 0.6713, 0.4914, 0.9223], ["Ti", 0.93, 0.8894, 0.7771], ["O", 0.8617, 0.4403, 0.8406], ["Al", 0.1418, 0.1554, 0.9426], ["Ti", 0.8292, 0.0023, 0.9377], ["O", 0.9489, 0.7435, 0.8545], ["Al", 0.5551, 0.4309, 0.8925], ["Al", 0.796, 0.2866, 0.7386], ["O", 0.218, 0.0719, 0.7066], ["Ti", 0.2388, 0.6591, 0.7405], ["N", 0.6571, 0.0046, 0.6994], ["Al", 0.7007, 0.6553, 0.9419], ["Ti", 0.6633, 0.3711, 0.8425], ["Ti", 0.9185, 0.6096, 0.7609], ["Al", 0.5117, 0.8416, 0.6757], ["O", 0.6937, 0.8306, 0.7963], ["O", 0.6023, 0.3282, 0.8065], ["N", 0.3398, 0.3576, 0.7071], ["N", 0.6603, 0.1369, 0.761], ["Ti", 0.8564, 0.2532, 0.8342], ["O", 0.8313, 0.1611, 0.6555], ["O", 0.285, 0.5982, 0.9599], ["Ti", 0.6337, 0.868, 0.8358], ["N", 0.4398, 0.0299, 0.8098], ["O", 0.493, 0.2748, 0.8712], ["Ti", 0.6736, 0.6819, 0.7264], ["Ti", 0.8158, 0.0067, 0.6847], ["Al", 0.9817, 0.755, 0.9346], ["Ti", 0.4748, 0.0618, 0.8526], ["O", 0.1589, 0.3146, 0.9621], ["O", 0.9958, 0.1739, 0.7021], ["Ti", 0.3182, 0.0176, 0.9378], ["O", 0.3133, 0.19, 0.6534], ["N", 0.6927, 0.3336, 0.6562], ["Ti", 0.3792, 0.5588, 0.9259], ["O", 0.5083, 0.5855, 0.7548], ["O", 0.9649, 0.6109, 0.9153], ["O", 0.8403, 0.3127, 0.6994], ["O", 0.2267, 0.5177, 0.7652], ["O", 0.6776, 0.5372, 0.8647], ["Al", 0.7993, 0.7175, 0.8742], ["Ti", 0.1762, 0.1658, 0.677], ["Ti", 0.9813, 0.2863, 0.9003], ["O", 0.1669, 0.3428, 0.6581], ["O", 0.0384, 0.803, 0.7027], ["O", 0.1562, 0.5203, 0.7026], ["Al", 0.6706, 0.1579, 0.6738]]}, "definitions": "The barrier for holes is the channel's valence edge less the insulator's, and that for electrons is the insulator's conduction edge less the channel's. By our own rule, the glass's valence edge passes over one filled level for every 20 anions, which in oxides usually puts it 0.2 to 0.7 eV under the highest, and with nitrogen can put it further. Its conduction edge passes over up to as many empty levels that are spread over fewer than ten atoms.", "run_times": ["r²SCAN and HSE06 on the channel's crystal (4 atoms): 11 s on 16 vCPUs (Intel Xeon).", "melt, quench and vibrations of the glass with PET-MAD, 6 runs (112 atoms): 1,492 to 2,085 s each on 4 vCPUs (AMD EPYC, Intel Xeon).", "r²SCAN relaxation of the glass in the DFT code, 6 runs (112 atoms): 224 to 932 s each on 16 vCPUs (Intel Xeon).", "levels of the glass in the DFT code, once with HSE06 and twice with dielectric-dependent PBE0, 6 runs (112 atoms): 419 to 773 s each on 16 vCPUs (Intel Xeon).", "melt and quench of the insulator on the channel with PET-MAD, 10 runs (296 atoms): 1,299 to 1,741 s each on 16 vCPUs (AMD EPYC).", "r²SCAN relaxation of the stack in the DFT code, 10 runs (386 atoms): 446 to 1,219 s each on 16 vCPUs (Intel Xeon)."]}